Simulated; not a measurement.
{"material": "amorphous SiO₂/largely crystalline HfO₂ with an oxide layer of 75% Mo and 25% Sc", "family": "dipole layers between amorphous silica and largely crystalline hafnia", "design": {"dopant": "Sc", "codopant": "Mo", "share": 75}, "added_cations_1e14_per_cm2": {"Mo": 5.44, "Sc": 1.81}, "method": "Learned potentials made this structure. NEP89 quenched the two films, and PET-MAD relaxed them, and then, with every mass set to 25 u, melted the middle of the stack at 5000 K, held it at 3200 K for 4.5 ps, cooled it to 1400 K in 9 ps and then to 100 K, and relaxed it. r²SCAN at 500 eV (PAW, Γ point, dipole correction) then relaxed it for up to 12 steps, towards 0.12 eV/Å. Atoms tagged 0 stayed where the potentials put them, and those tagged 2 moved as one body. The undoped stacks' and crystalline oxides' values were calculated beforehand in the DFT code, with the same PAW files. A threshold shift is the vacuum step of a blank, which is the same stack with a layer of HfO₂, less this stack's.", "check_against_measurements": "This method missed its check: for six elements, differences between mean shifts were 0.32 V off, where 0.25 was allowed and predicting no change gives 0.44. That supports a large change's direction, and not its size. The other quantities are unchecked. No measured shift was compared for Mo. Measured with Sc alone, in other stacks: −0.05 V for a whole film of its oxide, with fixed charge taken out (Adachi et al., ECS Transactions 11(4), 157, 2007).", "limits": "There is no silicon channel, gate metal or fixed charge, and the layer was put at the interface by hand. The potentials have no explicit long-range electrostatics. PET-MAD's energies favour large dipoles more than r²SCAN's do, so it probably exaggerates differences between layers. The slab's free faces can set its gap. The melt's height is fixed by an assumed volume for each oxide, which the added thickness mostly repeats.", "note": "This is one small glass. Its step scatters from glass to glass by 0.6 to 1.2 V, depending on the layer, so only the mean of many is a prediction. A state's shares are as the DFT code divides it among the atoms, and another division would give other shares.", "zero_of_the_shifts": "The blank only adds HfO₂ to HfO₂, which should shift nothing, yet its vacuum step lies 0.26 ± 0.05 V from that of the stack with no layer, for an unknown cause. So the zero of these shifts is unsure by about that much, and those from the blank were mostly more negative than the measured ones. This layer's mean shift is negative from the blank and positive from the stack with no layer, so the calculation doesn't show which way it moves a threshold.", "threshold_shift_of_all_cells_V": {"mean": -0.142, "standard_error": 0.07, "cells": 127, "mean_from_the_stack_with_no_layer": 0.121}, "r2SCAN": {"vacuum_step_hafnia_less_silica_eV": -1.088, "slab_gap_eV": 2.202, "highest_filled_state_shares": {"Si": 0.0, "O": 0.95, "Hf": 0.05, "Mo": 0.0, "Sc": 0.0}, "lowest_empty_state_shares": {"Si": 0.0, "O": 0.38, "Hf": 0.02, "Mo": 0.59, "Sc": 0.0}, "threshold_shift_V": -0.825, "largest_force_left_eV_per_angstrom": 0.082, "dopants": {"Mo": {"effective_coordination_number": 4.28, "oxygen_bond_angstrom": 1.8, "share_of_its_oxygens_on_Si": 0.12, "share_of_its_oxygens_on_Hf": 0.64}, "Sc": {"effective_coordination_number": 4.9, "oxygen_bond_angstrom": 2.066, "share_of_its_oxygens_on_Si": 0.33, "share_of_its_oxygens_on_Hf": 0.44}}, "Si_O_Si_bridges": 44, "oxygens_on_one_Si": 8, "O_O_bonds": 0}, "structure_from_the_learned_potentials": {"cell_angstrom": [10.5, 10.5, 30.0], "elements": "Si Si O O O O Si Si O Si Si Si O O Si O O O O O Si Si Si O Si Si O O Si Si O Si O O O O O Si Si O O O O O O O O O O O Si O Si O O O Si O O O Si O O O O O O O O Si Si O O O O O O O O Hf Hf O Hf Hf O O Hf O O Hf Hf O O O Hf O O O O O O O Hf O O Hf Hf Hf Hf O O Hf Hf O O O Hf Hf O O O O O O Hf O O Hf Hf O O O O Hf O O Hf O O O Hf O Hf O O O O O Mo O O Mo O Sc O Sc O Mo O O O O O O O O Mo Mo O Mo O O O", "tags": "01010001011101111101010101100000111011110001101110110101101000011001101012222211222222211221121212121111111222211221222111212212121221111122111111111111111111111111111111111", "positions_angstrom": [[0.085, 1.847, 6.146], [0.97, 8.037, 9.114], [5.733, 1.923, 8.808], [1.469, 2.937, 11.273], [9.48, 2.924, 5.515], [9.494, 8.159, 6.086], [8.336, 3.964, 6.141], [0.434, 9.76, 11.621], [6.788, 7.422, 5.856], [3.086, 3.085, 11.174], [6.84, 1.578, 9.922], [3.163, 0.324, 12.276], [6.843, 3.628, 5.567], [3.271, 7.086, 11.416], [4.481, 8.135, 11.154], [3.491, 4.447, 11.961], [5.713, 7.709, 12.076], [9.575, 10.459, 11.094], [8.656, 5.58, 6.037], [3.084, 2.648, 15.12], [0.212, 9.227, 6.437], [0.38, 4.094, 10.98], [4.4, 2.756, 8.413], [9.75, 4.302, 12.125], [8.275, 7.118, 6.518], [8.73, 7.058, 9.591], [1.07, 8.726, 10.569], [4.267, 8.167, 5.074], [3.259, 9.254, 5.825], [3.869, 7.798, 8.193], [1.657, 8.867, 5.713], [5.261, 3.991, 5.828], [5.527, 2.966, 13.621], [8.286, 5.74, 10.428], [2.194, 6.1, 13.543], [4.216, 2.88, 5.203], [3.947, 9.618, 11.556], [7.635, 0.39, 13.898], [8.523, 5.361, 12.01], [3.57, 3.318, 9.651], [1.594, 2.156, 5.597], [10.28, 0.24, 5.95], [2.362, 7.375, 8.621], [4.744, 8.05, 9.54], [1.58, 0.315, 11.934], [8.092, 7.309, 8.138], [8.349, 1.722, 9.364], [3.751, 1.726, 11.708], [6.529, 2.623, 11.108], [3.715, 9.208, 7.395], [6.786, 2.984, 12.653], [8.31, 8.318, 10.501], [5.203, 6.975, 5.754], [7.229, 4.561, 12.649], [8.313, 3.641, 7.722], [7.747, 9.713, 12.777], [8.1, 9.745, 11.187], [0.012, 2.103, 7.747], [10.311, 6.927, 9.249], [4.516, 6.73, 7.193], [3.172, 1.799, 5.874], [5.078, 5.465, 5.128], [3.427, 1.845, 7.485], [1.255, 5.48, 11.049], [10.115, 3.734, 9.622], [3.462, 0.288, 5.317], [4.916, 3.97, 7.44], [6.131, 0.299, 14.537], [6.888, 0.047, 10.46], [9.313, 2.744, 8.616], [2.558, 5.782, 11.962], [0.502, 9.185, 8.055], [7.233, 9.413, 17.161], [4.301, 4.224, 23.113], [1.824, 2.469, 24.87], [4.634, 5.974, 24.924], [9.883, 2.466, 24.925], [1.825, 5.971, 24.871], [1.56, 1.942, 16.88], [5.182, 2.133, 15.341], [3.191, 9.47, 23.398], [7.073, 9.472, 24.869], [5.778, 7.72, 24.499], [0.527, 4.216, 24.5], [4.301, 0.722, 23.114], [1.773, 7.721, 22.912], [0.526, 7.717, 24.499], [9.168, 2.546, 16.91], [0.474, 6.31, 20.629], [0.529, 0.717, 24.5], [8.442, 9.47, 23.397], [0.437, 9.029, 20.918], [2.847, 5.876, 21.374], [9.553, 0.718, 23.112], [9.436, 7.622, 20.577], [7.024, 7.717, 22.912], [9.269, 4.242, 19.236], [1.824, 9.469, 24.87], [1.286, 8.073, 15.283], [7.075, 5.972, 24.872], [2.149, 10.006, 17.005], [3.175, 9.52, 21.226], [2.763, 3.543, 17.362], [0.368, 2.552, 20.899], [8.224, 2.222, 21.263], [2.12, 7.692, 20.796], [1.516, 4.295, 20.829], [3.19, 5.973, 23.398], [5.776, 0.72, 24.5], [4.633, 9.47, 24.924], [7.071, 2.469, 24.869], [7.798, 4.138, 20.698], [7.928, 7.489, 16.967], [9.884, 5.968, 24.922], [1.773, 4.22, 22.914], [0.887, 0.292, 14.855], [8.44, 2.467, 23.398], [8.441, 5.968, 23.397], [4.631, 2.473, 24.926], [4.792, 3.439, 16.921], [2.971, 2.674, 21.322], [9.188, 7.85, 15.363], [9.551, 4.216, 23.114], [8.59, 9.672, 21.258], [3.191, 2.472, 23.397], [7.023, 0.719, 22.913], [1.586, 0.448, 19.55], [5.776, 4.221, 24.501], [5.681, 2.342, 18.482], [7.021, 4.221, 22.914], [6.562, 7.688, 15.352], [1.774, 0.722, 22.913], [9.552, 7.719, 23.11], [7.053, 0.442, 20.776], [8.404, 5.405, 16.718], [8.303, 6.009, 21.248], [10.401, 0.645, 20.875], [6.359, 3.921, 19.464], [4.302, 7.722, 23.111], [9.883, 9.467, 24.924], [3.362, 1.001, 20.444], [7.373, 1.129, 18.94], [8.408, 0.557, 17.224], [6.303, 6.93, 18.189], [3.286, 0.324, 13.875], [6.652, 1.734, 16.698], [5.323, 1.324, 20.408], [0.618, 4.511, 16.971], [10.438, 9.003, 14.875], [8.709, 0.129, 15.077], [4.626, 9.228, 17.842], [9.492, 4.187, 17.444], [3.669, 1.993, 18.646], [6.624, 6.83, 13.541], [4.863, 5.744, 14.297], [5.501, 9.347, 15.883], [0.018, 8.99, 13.03], [5.288, 8.137, 19.024], [4.136, 0.557, 16.17], [3.9, 8.072, 15.277], [6.164, 9.109, 20.244], [9.767, 0.272, 18.938], [1.442, 8.175, 18.726], [7.847, 1.874, 13.234], [8.987, 7.662, 18.689], [8.494, 6.656, 12.927], [2.405, 0.975, 15.55], [3.404, 6.423, 14.932], [2.276, 4.321, 19.052], [0.925, 9.764, 18.224], [3.004, 5.488, 16.364], [3.896, 7.322, 19.658], [10.118, 9.69, 16.859]]}, "structure_after_r2SCAN": {"cell_angstrom": [10.5, 10.5, 30.0], "elements": "Si Si O O O O Si Si O Si Si Si O O Si O O O O O Si Si Si O Si Si O O Si Si O Si O O O O O Si Si O O O O O O O O O O O Si O Si O O O Si O O O Si O O O O O O O O Si Si O O O O O O O O Hf Hf O Hf Hf O O Hf O O Hf Hf O O O Hf O O O O O O O Hf O O Hf Hf Hf Hf O O Hf Hf O O O Hf Hf O O O O O O Hf O O Hf Hf O O O O Hf O O Hf O O O Hf O Hf O O O O O Mo O O Mo O Sc O Sc O Mo O O O O O O O O Mo Mo O Mo O O O", "tags": "01010001011101111101010101100000111011110001101110110101101000011001101012222211222222211221121212121111111222211221222111212212121221111122111111111111111111111111111111111", "positions_angstrom": [[0.085, 1.847, 6.146], [0.971, 8.034, 9.112], [5.733, 1.923, 8.808], [1.476, 2.886, 11.26], [9.48, 2.924, 5.515], [9.494, 8.159, 6.086], [8.336, 3.964, 6.141], [0.45, 9.716, 11.656], [6.788, 7.422, 5.856], [3.094, 3.038, 11.176], [6.839, 1.557, 9.925], [3.187, 0.283, 12.311], [6.843, 3.628, 5.567], [3.286, 7.026, 11.443], [4.489, 8.083, 11.173], [3.492, 4.385, 11.992], [5.735, 7.645, 12.073], [9.598, 10.433, 11.132], [8.656, 5.58, 6.037], [3.134, 2.538, 15.228], [0.212, 9.227, 6.437], [0.391, 4.052, 10.985], [4.4, 2.756, 8.413], [9.749, 4.234, 12.12], [8.275, 7.118, 6.518], [8.738, 7.036, 9.588], [1.078, 8.711, 10.572], [4.267, 8.167, 5.074], [3.259, 9.254, 5.825], [3.869, 7.798, 8.193], [1.657, 8.867, 5.713], [5.261, 3.991, 5.828], [5.566, 2.902, 13.685], [8.301, 5.718, 10.434], [2.228, 6.033, 13.588], [4.216, 2.88, 5.203], [3.961, 9.559, 11.612], [7.674, 0.322, 13.923], [8.533, 5.304, 12.007], [3.581, 3.311, 9.661], [1.594, 2.156, 5.597], [10.28, 0.24, 5.95], [2.362, 7.375, 8.621], [4.733, 8.032, 9.553], [1.598, 0.261, 12.0], [8.092, 7.309, 8.138], [8.35, 1.731, 9.377], [3.756, 1.674, 11.695], [6.518, 2.56, 11.144], [3.715, 9.208, 7.395], [6.801, 2.919, 12.686], [8.333, 8.294, 10.506], [5.203, 6.975, 5.754], [7.242, 4.496, 12.644], [8.313, 3.641, 7.722], [7.758, 9.666, 12.778], [8.12, 9.72, 11.193], [0.012, 2.103, 7.747], [10.321, 6.911, 9.246], [4.516, 6.73, 7.193], [3.172, 1.799, 5.874], [5.078, 5.465, 5.128], [3.427, 1.845, 7.485], [1.26, 5.437, 11.097], [10.129, 3.732, 9.615], [3.462, 0.288, 5.317], [4.916, 3.97, 7.44], [6.177, 0.203, 14.57], [6.916, 0.021, 10.448], [9.313, 2.744, 8.616], [2.574, 5.728, 12.001], [0.502, 9.185, 8.055], [7.31, 9.266, 17.171], [4.323, 4.029, 23.161], [1.846, 2.274, 24.919], [4.655, 5.778, 24.973], [9.905, 2.271, 24.973], [1.846, 5.776, 24.92], [1.612, 1.791, 16.95], [5.214, 2.013, 15.383], [3.212, 9.275, 23.446], [7.095, 9.277, 24.917], [5.8, 7.524, 24.547], [0.548, 4.021, 24.548], [4.322, 0.526, 23.162], [1.795, 7.526, 22.96], [0.548, 7.522, 24.547], [9.225, 2.405, 16.975], [0.506, 6.151, 20.666], [0.551, 0.522, 24.549], [8.463, 9.274, 23.446], [0.46, 8.867, 20.993], [2.884, 5.698, 21.417], [9.575, 0.523, 23.161], [9.458, 7.461, 20.637], [7.045, 7.522, 22.96], [9.41, 4.092, 19.28], [1.846, 9.274, 24.919], [1.302, 7.933, 15.291], [7.097, 5.777, 24.92], [2.194, 9.862, 17.066], [3.199, 9.341, 21.27], [2.834, 3.402, 17.404], [0.409, 2.392, 20.992], [8.304, 1.994, 21.301], [2.143, 7.525, 20.839], [1.553, 4.142, 20.873], [3.211, 5.778, 23.446], [5.798, 0.525, 24.548], [4.654, 9.275, 24.973], [7.093, 2.274, 24.918], [7.934, 3.936, 20.736], [7.954, 7.332, 17.014], [9.906, 5.772, 24.971], [1.795, 4.025, 22.963], [0.951, 0.141, 14.924], [8.462, 2.272, 23.447], [8.462, 5.773, 23.446], [4.652, 2.278, 24.974], [4.876, 3.307, 16.994], [3.02, 2.491, 21.363], [9.204, 7.761, 15.402], [9.573, 4.021, 23.162], [8.604, 9.472, 21.304], [3.212, 2.277, 23.446], [7.045, 0.524, 22.962], [1.615, 0.302, 19.609], [5.797, 4.026, 24.549], [5.744, 2.178, 18.53], [7.042, 4.026, 22.963], [6.59, 7.546, 15.391], [1.795, 0.527, 22.961], [9.573, 7.524, 23.159], [7.082, 0.253, 20.818], [8.514, 5.275, 16.761], [8.354, 5.818, 21.297], [10.421, 0.495, 20.963], [6.498, 3.725, 19.519], [4.324, 7.527, 23.159], [9.905, 9.272, 24.972], [3.408, 0.836, 20.478], [7.418, 0.941, 18.986], [8.453, 0.42, 17.263], [6.315, 6.76, 18.202], [3.348, 0.308, 13.909], [6.688, 1.564, 16.747], [5.366, 1.136, 20.447], [0.715, 4.344, 16.986], [10.468, 8.889, 14.903], [8.76, 0.049, 15.087], [4.712, 9.085, 17.886], [9.591, 4.047, 17.479], [3.725, 1.833, 18.686], [6.643, 6.752, 13.549], [4.9, 5.664, 14.312], [5.562, 9.228, 15.924], [0.044, 8.914, 13.049], [5.311, 7.957, 19.065], [4.188, 0.409, 16.218], [3.935, 7.969, 15.338], [6.186, 8.913, 20.295], [9.814, 0.12, 18.984], [1.428, 8.034, 18.775], [7.87, 1.814, 13.263], [8.978, 7.509, 18.753], [8.516, 6.583, 12.948], [2.458, 0.832, 15.631], [3.446, 6.32, 14.98], [2.312, 4.143, 19.098], [0.955, 9.638, 18.277], [3.088, 5.362, 16.408], [3.889, 7.16, 19.665], [10.162, 9.564, 16.889]]}, "run_times": ["melt and quench of 2 cells with the learned potential PET-MAD, 64 runs (173 atoms): 3,276 to 6,754 s each on 4 vCPUs (AMD EPYC).", "r²SCAN relaxation, 128 runs (173 atoms): 110 to 1,056 s each on 16 vCPUs (AMD EPYC, Intel Xeon).", "HSE06 single point, 4 runs (173 atoms): 512 to 878 s each on 16 vCPUs (AMD EPYC, Intel Xeon)."]}